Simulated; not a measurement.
{"formula": "BaMgZn2F8", "space_group": "P-1", "property": "electric field gradients and quadrupole couplings", "method": {"name": "r²SCAN", "program": "dft", "known_error": "In our tests on 74 crystals, 83 quadrupole couplings of various elements lay typically 10% from the measured ones, and within 25% four times in five, though small ones can be far off."}, "notes": ["The gradients are for atoms at rest. Vzz is the tensor's principal value of largest size. A coupling is the size of eQVzz/h, for the isotope's tabulated quadrupole moment Q (Stone, IAEA, INDC(NDS)-0833, 2021). A site's number counts its element's sites in the structure's order.", "The remaining notes are on the crystal's structure and ground state.", "The gap of a halide in r²SCAN is typically 25 to 35% too narrow, by our tests."], "caution": "Some of these results are doubtful; see the notes after them.", "structure": {"cell": {"a": 4.52, "b": 4.879, "c": 7.727, "alpha": 94.3, "beta": 92.53, "gamma": 93.65}, "sites": [["Ba", "1a", 0, 0, 0], ["Mg", "1b", 0, 0, 0.5], ["Zn", "2i", 0.4742, 0.5419, 0.6881], ["F", "2i", 0.1463, 0.2304, 0.3188], ["F", "2i", 0.1914, 0.2309, 0.7086], ["F", "2i", 0.3257, 0.7304, 0.4844], ["F", "2i", 0.4443, 0.7246, 0.9149]], "relaxed_in": "r²SCAN", "starting_structure": "a calculated one from the Alexandria database"}, "values": {"sites": {"Ba": {"Vzz_1e21_V_per_m2": 18.4, "asymmetry": 0.76, "isotope": "137Ba", "quadrupole_coupling_size_MHz": 105, "highest_NQR_line_MHz": 57.4}, "Mg": {"Vzz_1e21_V_per_m2": 1.09, "asymmetry": 0.95, "isotope": "25Mg", "quadrupole_coupling_size_MHz": 5.25, "highest_NQR_line_MHz": 1.4}, "Zn": {"Vzz_1e21_V_per_m2": 7.75, "asymmetry": 0.21, "Vzz_axis": "at 87° to its shortest bond (to F)", "isotope": "67Zn", "quadrupole_coupling_size_MHz": 22.9, "highest_NQR_line_MHz": 6.8}, "F1": {"Vzz_1e21_V_per_m2": 5.57, "asymmetry": 0.68}, "F2": {"Vzz_1e21_V_per_m2": 6.36, "asymmetry": 0.64}, "F3": {"Vzz_1e21_V_per_m2": -8.04, "asymmetry": 0.26}, "F4": {"Vzz_1e21_V_per_m2": 6.84, "asymmetry": 0.36}}}, "ground_state": {"method": "r²SCAN", "program": "dft", "energy_above_hull_meV_per_atom": 97, "magnetic_order": "none"}, "notes_on_the_results": {"notes": ["Where the asymmetry is near 1, Vzz's sign and axis say little."]}, "run_times": {"this_property": ["r²SCAN single point with electric field gradients (12 atoms, 224 k-points): 10 s on 16 vCPUs (AMD EPYC)."]}}